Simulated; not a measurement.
{"formula": "NdRu2P2", "space_group": "I4/mmm", "property": "plasma frequency and Fermi velocity", "method": {"name": "r²SCAN", "program": "Our DFT code and BoltzTraP2 26.3.1", "known_error": "In our tests on 28 metals, its plasma frequencies missed the measured ones by 13% in the median and were mostly too high, most of all in the magnets Fe and FeSn, at 1.7 and 2.6 times the measured."}, "notes": ["BoltzTraP2 interpolated the bands from 264 irreducible k-points. The sums over the Fermi surface are at 300 K, without spin–orbit coupling. The plasma frequency is Drude's, unscreened. All electrons are taken to have one mean free path λ, which isn't calculated. Correlations that make electrons heavier are left out.", "The remaining notes are on the crystal's structure and ground state.", "Nd is calculated as trivalent, with its 4f electrons held in the core, so their moment and levels are left out. Its PAW file is pslibrary's, regenerated with an added f projector that was set by agreement with VASP."], "values": {"plasma_frequency_eV": 4.74, "rms_fermi_velocity_1e5_m_per_s": 6.28, "resistivity_times_mean_free_path_1e-16_ohm_m2": 14.0, "lowest_plasma_frequency_eV": 4.0, "highest_plasma_frequency_eV": 5.96, "resistivity_times_mean_free_path_along_best_axis_1e-16_ohm_m2": 9.28, "resistivity_times_mean_free_path_along_worst_axis_1e-16_ohm_m2": 18.7}, "structure": {"cell": {"a": 4.027, "c": 10.419}, "sites": [["Nd", "2a", 0, 0, 0], ["Ru", "4d", 0, 0.5, 0.25], ["P", "4e", 0, 0, 0.3611]], "relaxed_in": "r²SCAN", "starting_structure": "a calculated one from the Materials Project"}, "ground_state": {"method": "r²SCAN", "program": "our DFT code", "energy_above_hull_meV_per_atom": 0, "magnetic_order_without_4f_moments": "none"}, "notes_on_the_results": {"notes": ["The plasma frequency is 4.00 eV in the ab plane and 5.96 along c, with a root mean square of 4.74. On their own k-mesh, these sums have 0.37 states per eV and atom at the Fermi level.", "The resistivity times λ is 18.7 × 10⁻¹⁶ Ω m² in the ab plane and 9.28 along c, with a harmonic mean of 14.0."]}, "run_times": {"this_property": ["Our DFT code, r²SCAN single point with band energies, 3 runs (5 atoms, 512 k-points): from 9 s (bands at 89 k-points) to 15 s (bands at 264 k-points) on 4 vCPUs (AMD EPYC), summing to 34 s.", "BoltzTraP2, band interpolation and Boltzmann transport, 2 runs (5 atoms, 4 bands): 6 s (264 irreducible k-points) and 7 s (89 irreducible k-points) on 4 vCPUs (AMD EPYC).", "Together these used 3.1 vCPU-minutes."]}}